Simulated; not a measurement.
{"formula": "PdSeS", "space_group": "P2_12_12_1", "property": "effective masses", "method": {"name": "r²SCAN+rVV10 without spin–orbit coupling or phonons, as the bare bands' conductivity masses, averaged over each edge's carriers at 300 K", "program": "The DFT code and BoltzTraP2 26.3.1"}, "notes": ["The layers lie in the ab plane.", "A carrier's mass is the harmonic mean over directions.", "The distance to the next band is the least at one k-point, among the states within 0.1 eV of the edge.", "Coordinates of k are in the reciprocal axes of the conventional cell."], "caution": "Some of these results are doubtful; see the notes after them.", "structure": {"cell": {"a": 5.621, "b": 5.73, "c": 7.647}, "sites": [["Pd", "4a", 0.0207, 0.0075, 0.4997], ["Se", "4a", 0.1239, 0.6139, 0.4061], ["S", "4a", 0.0933, 0.8838, 0.9177]], "relaxed_in": "r²SCAN+rVV10", "starting_structure": "a calculated one from the Materials Project"}, "values": {"electron_mass_mₑ": 0.46, "electron_masses_by_direction_mₑ": {"along b": 0.32, "along a": 0.43, "along c": 0.99}, "electron_mass_within_layers_mₑ": 0.37, "electron_density_of_states_mass_mₑ": 1.2, "effective_density_of_conduction_states_at_300_K_per_cm3": 3.3e+19, "conduction_bottom_at": "near k = (0.38, 0.44, 0)", "distance_to_the_next_conduction_band_eV": 0.0, "hole_mass_mₑ": 0.66, "hole_masses_by_direction_mₑ": {"along c": 0.29, "along b": 1.6, "along a": 2.4}, "hole_mass_within_layers_mₑ": 1.9, "hole_density_of_states_mass_mₑ": 1.1, "effective_density_of_valence_states_at_300_K_per_cm3": 2.7e+19, "valence_top_at": "Γ", "distance_to_the_next_valence_band_eV": 1.1}, "ground_state": {"method": "r²SCAN+rVV10", "program": "dft", "energy_above_hull_meV_per_atom": 14, "magnetic_order": "none"}, "notes_on_the_results": {"notes": ["The gap of these bands, 0.12 eV, is well under HSE06's with spin–orbit coupling, 0.81, so a light band's mass is probably too light.", "The remaining notes are on the crystal's structure and ground state.", "In r²SCAN+rVV10, a gap as narrow as this crystal's is often half the real one, or less."], "on_the_method": {"known_error": "These bands' gap is far from HSE06's, which our tests don't cover, and a light band's mass can then be off by a factor of two or more."}}, "run_times": {"this_property": ["r²SCAN+rVV10 single point with band energies, 6 runs (12 atoms, 96 k-points): from 13 s (bands at 45 k-points) to 37 s (bands at 241 k-points) on 16 vCPUs (AMD EPYC), summing to 2.4 min.", "r²SCAN+rVV10 single point with band energies (12 atoms, 96 k-points, bands at 1 k-point): 28 s on 4 vCPUs (AMD EPYC).", "BoltzTraP2, band interpolation and Boltzmann transport (12 atoms, 5 bands, 728 irreducible k-points): 16 s on 4 vCPUs (Intel Xeon).", "Together these used 41 vCPU-minutes."]}}